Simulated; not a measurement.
{"material": "amorphous Al₀.₉Ta₀.₁O₁.₆ on monolayer MoS₂", "family": "amorphous insulators on monolayer channels", "design": {"channel": "MoS2", "host": "Al", "guest": "Ta", "share": 0.1, "nitrogen": 0}, "what": "one periodic stack of amorphous Al₀.₉Ta₀.₁O₁.₆ and monolayer MoS₂, with two interfaces", "formula": "Al45Mo12Ta5H8O84S24", "method": "A stack is periodic, with one perfect trigonal prismatic sheet of 12 formula units between the two faces of a film of the insulator. The film was melted and quenched alone by the learned potential PET-MAD, with every mass set to 25 u, and four hydrogens on each face, which extra anions balance (two H₂O in an oxide). Restraints kept it within 21 Å, the anions apart, and each hydrogen on an anion near its face. That potential, with D3's dispersion, laid the sheet on the film and set the stack's height. Then r²SCAN+rVV10 relaxed its atoms for up to about eight steps at Γ, and r²SCAN at one other k-point lined up the sheet and the film's middle by the potentials at their atoms. The insulator's edges are medians over 6 cells of the glass alone, which PET-MAD quenched and r²SCAN relaxed. They are from PBE0 with 1/ε∞ of exact exchange, in one snapshot of PET-MAD's zero-point and 300 K vibrations. The sheet is cut from the 2H crystal, as r²SCAN+rVV10 relaxes that. Its edges are the free sheet's in HSE06, each moved as spin–orbit coupling moves r²SCAN's. The code is our DFT code, but for the crystal, the spin–orbit shifts and the glass's ε∞, which are VASP's.", "check_against_measurements": {"summary": "This method failed its check, against 20 barriers for holes by photoemission on MoS₂ and WS₂ of one or more layers. A change of insulator was 1.31 eV off (root mean square), where 0.5 was allowed and predicting no change gives 1.28. The values were 1.0 eV off, and the worst, one each of TiO₂ and ZnO, 2.5 eV. Three changes of channel on silica were 0.95 eV off, against 0.57. Six conduction edges by internal photoemission were from 0.4 eV too low to 1.4 eV too high. These figures are from before hydrogen was tethered to the anions in the melt. The channel's gap, which the barrier for electrons subtracts, is unchecked, as are the density, the permittivity and the bonds.", "properties": {}}, "caveats": ["The barriers rest on the dipoles of the film's faces, which the potential and the assumed amount of hydrogen set, and the standard errors leave that out. The potential feels no long-range field, and nothing keeps a film unpolarised. So a stack's barriers are for the film's middle, between faces whose own can differ by 2 eV. An insulator that is grown on a sheet may meet it quite differently, and its screening of the sheet's gap isn't included.", "A stack has a gap if r²SCAN gives it over 0.3 eV at its one k-point. The others are averaged in, and the mean is unsound if they are the majority.", "By our own rule, a cell is partly crystallised if its cations' strongest Bragg peak is over half a perfect crystal's. Glassy ones have 0.15 to 0.4 of it, and some lie between.", "The hybrid's gaps of these glasses can miss those of real films by about 2 eV either way. Silica's is 9.9 eV against a measured 8.9 (Afanas'ev and Stesmans, 2000).", "The quick quench leaves defects in some films, such as molecules of water, or silicon with under four anions."], "against_photoemission": "This very pair wasn't compared. In the check's Al₂O₃ on monolayer MoS₂, the insulator's conduction edge over the channel's valence edge is 0.31 eV above one group's measured value, and the barrier for holes is 0.61 eV below one group's measured value. In the check's Al₂O₃ on multilayer MoS₂, the barrier for holes is within 0.1 eV of the median of 2 series of measurements (whose values span 0.0 eV). This design may miss by another amount.", "this_stack": {"electron_barrier_ev": 2.18, "hole_barrier_ev": 2.885, "r2scan_gap_at_one_k_point_ev": 2.107}, "mean_of_all_stacks": {"electron_barrier_ev": 2.095, "hole_barrier_ev": 2.972, "percent_with_a_gap": 100.0}, "partly_crystallised": false, "strongest_bragg_peak_of_the_cations": 0.185, "closest_pair_across_without_hydrogen": {"atoms": "S–O", "angstrom": 2.9}, "hydrogens_on_no_anion": 0, "oxygens_with_two_or_more_hydrogens": 0, "quench_ps": 13.8, "structure_from_learned_potential": {"lattice_angstrom": [[11.0, 0.0, 0.0], [-5.5, 9.526, 0.0], [0.0, 0.0, 25.541]], "sites_fractional": [["Mo", 0.1708, 0.6524, 0.0531], ["S", 0.8393, 0.3197, 0.9918], ["S", 0.8355, 0.3192, 0.1137], ["Mo", 0.3372, 0.9849, 0.0523], ["S", 0.0051, 0.653, 0.9919], ["S", 0.0033, 0.6521, 0.1136], ["Mo", 0.1708, 0.153, 0.0532], ["S", 0.8378, 0.8196, 0.9919], ["S", 0.8378, 0.8186, 0.1134], ["Mo", 0.3369, 0.4856, 0.0529], ["S", 0.0042, 0.1549, 0.9933], ["S", 0.004, 0.1523, 0.1145], ["Mo", 0.5033, 0.8181, 0.0528], ["S", 0.1705, 0.4859, 0.9926], ["S", 0.172, 0.4874, 0.1144], ["Mo", 0.5034, 0.3184, 0.0517], ["S", 0.1709, 0.9861, 0.9924], ["S", 0.1714, 0.9858, 0.1136], ["Mo", 0.6701, 0.6519, 0.0525], ["S", 0.3358, 0.3193, 0.9918], ["S", 0.3388, 0.3201, 0.1136], ["Mo", 0.8379, 0.9859, 0.053], ["S", 0.5028, 0.6515, 0.9919], ["S", 0.5034, 0.6515, 0.1136], ["Mo", 0.6709, 0.1523, 0.0518], ["S", 0.3367, 0.8181, 0.9919], ["S", 0.3374, 0.8196, 0.1137], ["Mo", 0.8375, 0.4858, 0.0522], ["S", 0.5033, 0.1512, 0.991], ["S", 0.5047, 0.1517, 0.112], ["Mo", 0.0042, 0.8188, 0.0527], ["S", 0.6709, 0.4862, 0.9912], ["S", 0.6698, 0.4843, 0.1122], ["Mo", 0.0047, 0.3202, 0.0539], ["S", 0.6713, 0.9846, 0.9915], ["S", 0.6703, 0.9864, 0.113], ["O", 0.6411, 0.6663, 0.5696], ["Al", 0.1836, 0.4334, 0.582], ["O", 0.9144, 0.1336, 0.4395], ["O", 0.2874, 0.3419, 0.5911], ["Al", 0.7771, 0.6298, 0.5938], ["Al", 0.8599, 0.8804, 0.3152], ["O", 0.024, 0.331, 0.5398], ["O", 0.2837, 0.6207, 0.426], ["O", 0.0618, 0.1698, 0.3427], ["O", 0.5037, 0.3538, 0.6588], ["O", 0.5214, 0.9326, 0.2734], ["O", 0.2988, 0.5046, 0.5236], ["Ta", 0.5573, 0.2575, 0.5009], ["O", 0.2978, 0.8822, 0.5982], ["O", 0.7323, 0.6382, 0.6644], ["O", 0.8178, 0.0136, 0.8184], ["O", 0.4887, 0.6219, 0.6691], ["O", 0.1973, 0.742, 0.3397], ["Al", 0.9268, 0.2046, 0.5903], ["Al", 0.9291, 0.7328, 0.7793], ["O", 0.2898, 0.0986, 0.3888], ["O", 0.479, 0.5657, 0.2641], ["O", 0.4989, 0.3829, 0.516], ["Al", 0.1368, 0.8366, 0.2986], ["Al", 0.2822, 0.0005, 0.5541], ["Al", 0.6845, 0.9638, 0.2446], ["Al", 0.395, 0.6517, 0.4815], ["Al", 0.6346, 0.4603, 0.3943], ["O", 0.2616, 0.6025, 0.6168], ["Al", 0.5636, 0.5206, 0.6924], ["O", 0.7743, 0.3641, 0.6848], ["Al", 0.8118, 0.1165, 0.7647], ["O", 0.825, 0.8552, 0.4942], ["Al", 0.882, 0.1141, 0.3595], ["Al", 0.5798, 0.1579, 0.7527], ["O", 0.7602, 0.1592, 0.618], ["O", 0.4771, 0.2226, 0.2231], ["O", 0.0607, 0.3106, 0.6344], ["Al", 0.9828, 0.0044, 0.8309], ["O", 0.7468, 0.4849, 0.3418], ["O", 0.8625, 0.4287, 0.2709], ["O", 0.5231, 0.8534, 0.6195], ["Al", 0.0305, 0.2082, 0.4952], ["Al", 0.1342, 0.0064, 0.7306], ["Ta", 0.4135, 0.5487, 0.3302], ["O", 0.6877, 0.5275, 0.2227], ["O", 0.1865, 0.1607, 0.6875], ["Al", 0.4981, 0.8738, 0.7548], ["O", 0.1985, 0.2344, 0.4853], ["O", 0.5533, 0.1759, 0.5674], ["O", 0.5957, 0.6752, 0.8641], ["Al", 0.4784, 0.5942, 0.8077], ["Al", 0.6487, 0.6617, 0.2362], ["Al", 0.3315, 0.3646, 0.5221], ["O", 0.3696, 0.0766, 0.4929], ["O", 0.838, 0.2361, 0.3345], ["O", 0.7311, 0.4506, 0.5954], ["Al", 0.3146, 0.594, 0.6833], ["O", 0.2384, 0.2175, 0.256], ["O", 0.3399, 0.7463, 0.7212], ["O", 0.7743, 0.2551, 0.7713], ["Ta", 0.3972, 0.86, 0.333], ["O", 0.7714, 0.7128, 0.2911], ["O", 0.3061, 0.4964, 0.8201], ["O", 0.1214, 0.9488, 0.523], ["O", 0.8175, 0.544, 0.7732], ["O", 0.6632, 0.9984, 0.7222], ["O", 0.5412, 0.2855, 0.7646], ["Al", 0.5995, 0.7424, 0.6209], ["O", 0.4882, 0.4635, 0.3707], ["O", 0.5554, 0.1983, 0.3185], ["Al", 0.6688, 0.9995, 0.6526], ["O", 0.0258, 0.5785, 0.4824], ["O", 0.0524, 0.5622, 0.7225], ["O", 0.6235, 0.4595, 0.8611], ["Ta", 0.6472, 0.2859, 0.6318], ["O", 0.4653, 0.9842, 0.3868], ["Al", 0.8518, 0.5337, 0.4873], ["Al", 0.1282, 0.0641, 0.3652], ["O", 0.1218, 0.0661, 0.7903], ["Al", 0.1088, 0.2734, 0.6965], ["O", 0.8123, 0.9251, 0.3764], ["O", 0.7536, 0.8944, 0.6485], ["O", 0.8239, 0.0088, 0.289], ["O", 0.0122, 0.0362, 0.8965], ["Al", 0.1303, 0.2772, 0.2842], ["O", 0.6658, 0.8176, 0.2128], ["Al", 0.8491, 0.4015, 0.3411], ["O", 0.9258, 0.8182, 0.6057], ["Al", 0.9551, 0.914, 0.5461], ["O", 0.3159, 0.9558, 0.2831], ["O", 0.986, 0.5076, 0.3809], ["O", 0.7392, 0.5688, 0.4447], ["O", 0.2264, 0.4369, 0.3186], ["O", 0.751, 0.3514, 0.4962], ["O", 0.4808, 0.0009, 0.7852], ["O", 0.9534, 0.0788, 0.5528], ["O", 0.5591, 0.7744, 0.7867], ["O", 0.0984, 0.7765, 0.7899], ["O", 0.308, 0.1028, 0.6113], ["O", 0.5649, 0.5384, 0.762], ["Al", 0.1725, 0.7397, 0.7377], ["O", 0.0013, 0.6961, 0.2611], ["Al", 0.2016, 0.9949, 0.4549], ["Al", 0.3206, 0.2521, 0.6396], ["O", 0.9616, 0.1773, 0.7313], ["O", 0.5464, 0.6525, 0.4651], ["Al", 0.8029, 0.5617, 0.2752], ["O", 0.3939, 0.7819, 0.5184], ["O", 0.2518, 0.4336, 0.7124], ["O", 0.2223, 0.9156, 0.704], ["O", 0.0503, 0.9884, 0.4258], ["O", 0.5609, 0.2813, 0.4212], ["Ta", 0.1302, 0.6473, 0.4218], ["O", 0.0107, 0.2786, 0.2424], ["Al", 0.8567, 0.2672, 0.2597], ["Al", 0.8807, 0.4376, 0.7402], ["O", 0.8601, 0.8104, 0.8214], ["O", 0.8384, 0.6494, 0.5295], ["Al", 0.3434, 0.9941, 0.6538], ["Al", 0.8819, 0.9569, 0.4389], ["Al", 0.693, 0.6689, 0.496], ["O", 0.0432, 0.9197, 0.3201], ["O", 0.177, 0.8323, 0.4329], ["Al", 0.3615, 0.7698, 0.5829], ["Al", 0.4644, 0.1454, 0.3758], ["O", 0.9559, 0.8532, 0.7223], ["O", 0.5189, 0.1018, 0.6771], ["Al", 0.8576, 0.8224, 0.667], ["Al", 0.7108, 0.8293, 0.8265], ["O", 0.6972, 0.1371, 0.2313], ["Al", 0.5241, 0.1044, 0.2616], ["O", 0.4665, 0.737, 0.3455], ["Al", 0.6371, 0.4419, 0.7941], ["H", 0.0282, 0.6305, 0.2478], ["H", 0.3962, 0.2261, 0.2396], ["H", 0.1985, 0.173, 0.223], ["H", 0.5528, 0.3228, 0.2203], ["H", 0.1027, 0.0553, 0.9085], ["H", 0.5639, 0.3763, 0.8809], ["H", 0.2528, 0.4435, 0.7899], ["H", 0.6259, 0.6102, 0.8778]]}, "structure_after_r2scan": {"lattice_angstrom": [[11.0, 0.0, 0.0], [-5.5, 9.526, 0.0], [0.0, 0.0, 25.541]], "sites_fractional": [["Mo", 0.2081, 0.6396, 0.0597], ["S", 0.8763, 0.3065, 0.9978], ["S", 0.8735, 0.3067, 0.1204], ["Mo", 0.3739, 0.9719, 0.0592], ["S", 0.0421, 0.6409, 0.9984], ["S", 0.0402, 0.6383, 0.1207], ["Mo", 0.2075, 0.1395, 0.0603], ["S", 0.8744, 0.8069, 0.9987], ["S", 0.8732, 0.8048, 0.1215], ["Mo", 0.3734, 0.4722, 0.0592], ["S", 0.0408, 0.1406, 0.0003], ["S", 0.0412, 0.1399, 0.1219], ["Mo", 0.5412, 0.8062, 0.0598], ["S", 0.2067, 0.4726, 0.9985], ["S", 0.2084, 0.4735, 0.1212], ["Mo", 0.5403, 0.3054, 0.0587], ["S", 0.2063, 0.9727, 0.9987], ["S", 0.2081, 0.9724, 0.1211], ["Mo", 0.7077, 0.6389, 0.0595], ["S", 0.3724, 0.305, 0.9981], ["S", 0.3751, 0.3071, 0.1204], ["Mo", 0.8744, 0.9727, 0.0604], ["S", 0.541, 0.6394, 0.9985], ["S", 0.5398, 0.6375, 0.1202], ["Mo", 0.7084, 0.14, 0.0585], ["S", 0.3746, 0.8055, 0.9983], ["S", 0.3747, 0.8064, 0.121], ["Mo", 0.8747, 0.4725, 0.0586], ["S", 0.5402, 0.1384, 0.9976], ["S", 0.5417, 0.139, 0.1191], ["Mo", 0.0403, 0.806, 0.06], ["S", 0.7076, 0.473, 0.9977], ["S", 0.7079, 0.4703, 0.1192], ["Mo", 0.0414, 0.3069, 0.0604], ["S", 0.7088, 0.972, 0.9983], ["S", 0.7074, 0.9753, 0.1204], ["O", 0.6354, 0.6654, 0.5675], ["Al", 0.1789, 0.4367, 0.5784], ["O", 0.9007, 0.1311, 0.4396], ["O", 0.2826, 0.3456, 0.5873], ["Al", 0.7726, 0.6305, 0.5912], ["Al", 0.8309, 0.8725, 0.315], ["O", 0.0186, 0.3338, 0.537], ["O", 0.2827, 0.6197, 0.4191], ["O", 0.0392, 0.1636, 0.3438], ["O", 0.4963, 0.3571, 0.6564], ["O", 0.5014, 0.9581, 0.263], ["O", 0.2937, 0.5069, 0.5196], ["Ta", 0.5525, 0.2603, 0.4974], ["O", 0.2934, 0.8854, 0.5964], ["O", 0.7267, 0.6375, 0.6623], ["O", 0.8134, 0.0199, 0.8132], ["O", 0.4816, 0.6219, 0.667], ["O", 0.1735, 0.7358, 0.3385], ["Al", 0.9232, 0.2082, 0.5879], ["Al", 0.9266, 0.7362, 0.7779], ["O", 0.2751, 0.1036, 0.3866], ["O", 0.4438, 0.549, 0.2769], ["O", 0.4927, 0.3848, 0.5125], ["Al", 0.0976, 0.8183, 0.2988], ["Al", 0.2786, 0.0016, 0.5507], ["Al", 0.6636, 0.9645, 0.2437], ["Al", 0.3872, 0.6562, 0.4782], ["Al", 0.6162, 0.4678, 0.3955], ["O", 0.2573, 0.6047, 0.6138], ["Al", 0.5578, 0.5218, 0.6907], ["O", 0.7722, 0.373, 0.6787], ["Al", 0.8059, 0.119, 0.7589], ["O", 0.8204, 0.8587, 0.4945], ["Al", 0.8616, 0.1096, 0.3598], ["Al", 0.5729, 0.1625, 0.7486], ["O", 0.7561, 0.1595, 0.6151], ["O", 0.4928, 0.2447, 0.2183], ["O", 0.0577, 0.3163, 0.6314], ["Al", 0.9796, 0.0128, 0.827], ["O", 0.7245, 0.4833, 0.3427], ["O", 0.839, 0.4238, 0.2719], ["O", 0.5192, 0.8538, 0.6141], ["Al", 0.0227, 0.209, 0.4927], ["Al", 0.1292, 0.0114, 0.7272], ["Ta", 0.3816, 0.5585, 0.3425], ["O", 0.6436, 0.5057, 0.2279], ["O", 0.1824, 0.1641, 0.6834], ["Al", 0.4923, 0.8782, 0.7514], ["O", 0.1901, 0.2342, 0.4823], ["O", 0.5526, 0.1763, 0.5634], ["O", 0.5948, 0.6851, 0.8611], ["Al", 0.4747, 0.6016, 0.8057], ["Al", 0.6012, 0.6462, 0.2432], ["Al", 0.3247, 0.3655, 0.5181], ["O", 0.3638, 0.0805, 0.4897], ["O", 0.8282, 0.2398, 0.3355], ["O", 0.7137, 0.4489, 0.5902], ["Al", 0.3074, 0.5955, 0.681], ["O", 0.2361, 0.2186, 0.2723], ["O", 0.3341, 0.7495, 0.718], ["O", 0.7705, 0.2591, 0.7648], ["Ta", 0.3737, 0.8783, 0.3227], ["O", 0.743, 0.7041, 0.2905], ["O", 0.3017, 0.5076, 0.818], ["O", 0.117, 0.9518, 0.5209], ["O", 0.8128, 0.5476, 0.7703], ["O", 0.6549, 0.001, 0.7172], ["O", 0.5402, 0.2939, 0.7607], ["Al", 0.5924, 0.7404, 0.6184], ["O", 0.4694, 0.4802, 0.3808], ["O", 0.5448, 0.204, 0.3149], ["Al", 0.666, 0.9984, 0.6481], ["O", 0.0251, 0.5844, 0.4794], ["O", 0.0469, 0.567, 0.7177], ["O", 0.6165, 0.4652, 0.859], ["Ta", 0.639, 0.2875, 0.6282], ["O", 0.4447, 0.99, 0.3804], ["Al", 0.8497, 0.5403, 0.4832], ["Al", 0.1113, 0.0599, 0.3615], ["O", 0.1202, 0.0719, 0.7871], ["Al", 0.1037, 0.2758, 0.6932], ["O", 0.7904, 0.9203, 0.3771], ["O", 0.7457, 0.8907, 0.6467], ["O", 0.7996, 0.005, 0.2896], ["O", 0.0002, 0.0435, 0.8926], ["Al", 0.125, 0.2844, 0.2905], ["O", 0.6246, 0.8028, 0.2192], ["Al", 0.8284, 0.4001, 0.3427], ["O", 0.9211, 0.8199, 0.604], ["Al", 0.9521, 0.9174, 0.5448], ["O", 0.2663, 0.9412, 0.2803], ["O", 0.9643, 0.5142, 0.382], ["O", 0.731, 0.5762, 0.4438], ["O", 0.1971, 0.436, 0.3299], ["O", 0.7457, 0.3566, 0.4901], ["O", 0.4764, 0.0063, 0.7817], ["O", 0.951, 0.0824, 0.5518], ["O", 0.5552, 0.7806, 0.7832], ["O", 0.0945, 0.7751, 0.7882], ["O", 0.3073, 0.1082, 0.6073], ["O", 0.5603, 0.5437, 0.7604], ["Al", 0.1668, 0.7433, 0.7344], ["O", 0.9643, 0.6855, 0.259], ["Al", 0.193, 1.0, 0.4517], ["Al", 0.3161, 0.2556, 0.6356], ["O", 0.9524, 0.1691, 0.7242], ["O", 0.5462, 0.6715, 0.4653], ["Al", 0.7762, 0.5553, 0.2774], ["O", 0.3713, 0.7805, 0.5138], ["O", 0.2436, 0.4359, 0.711], ["O", 0.2174, 0.9204, 0.7017], ["O", 0.0367, 0.984, 0.4234], ["O", 0.5474, 0.2862, 0.4182], ["Ta", 0.1266, 0.6526, 0.4176], ["O", 0.0166, 0.2927, 0.2449], ["Al", 0.8608, 0.2764, 0.2611], ["Al", 0.8743, 0.4425, 0.7352], ["O", 0.858, 0.818, 0.8179], ["O", 0.838, 0.6531, 0.5278], ["Al", 0.3378, 0.9988, 0.6513], ["Al", 0.8697, 0.955, 0.4379], ["Al", 0.6882, 0.6744, 0.4953], ["O", 0.0109, 0.9074, 0.3208], ["O", 0.1727, 0.8354, 0.4317], ["Al", 0.3541, 0.7717, 0.5794], ["Al", 0.4501, 0.1534, 0.3716], ["O", 0.9531, 0.8552, 0.72], ["O", 0.5112, 0.1106, 0.6752], ["Al", 0.8522, 0.8216, 0.6652], ["Al", 0.7083, 0.8364, 0.8222], ["O", 0.7094, 0.1496, 0.2289], ["Al", 0.5505, 0.1436, 0.2534], ["O", 0.4407, 0.7529, 0.3341], ["Al", 0.633, 0.4472, 0.7924], ["H", 0.9939, 0.6243, 0.2433], ["H", 0.419, 0.2463, 0.2388], ["H", 0.1993, 0.1569, 0.2423], ["H", 0.5846, 0.3966, 0.2197], ["H", 0.0878, 0.0645, 0.9081], ["H", 0.5786, 0.3875, 0.8829], ["H", 0.2474, 0.4511, 0.7886], ["H", 0.6249, 0.6225, 0.8766]]}, "definitions": "The barrier for holes is the channel's valence edge less the insulator's, and that for electrons is the insulator's conduction edge less the channel's. By our own rule, the glass's valence edge passes over one filled level for every 20 anions, which in oxides usually puts it 0.2 to 0.7 eV under the highest, and with nitrogen can put it further. Its conduction edge passes over up to as many empty levels that are spread over fewer than ten atoms.", "run_times": ["r²SCAN and HSE06 on the channel in our DFT code, 2 runs (3 to 12 atoms): 8 to 30 s each on 16 vCPUs (AMD EPYC, Intel Xeon).", "melt, quench and vibrations of the glass with PET-MAD, 6 runs (120 atoms): 1,662 to 2,682 s each on 4 vCPUs (AMD EPYC).", "r²SCAN relaxation of the glass in our DFT code, 6 runs (120 atoms): 97 to 299 s each on 16 vCPUs (AMD EPYC, Intel Xeon).", "levels of the glass in our DFT code, once with HSE06 and twice with dielectric-dependent PBE0, 6 runs (120 atoms): 149 to 371 s each on 16 vCPUs (AMD EPYC, Intel Xeon).", "melt and quench of the film with PET-MAD, 16 runs (142 atoms): 1,902 to 4,614 s each on 4 vCPUs (AMD EPYC).", "relaxation of the sheet on the film with PET-MAD and D3, 16 runs (178 atoms): 431 to 839 s each on 4 vCPUs (AMD EPYC).", "r²SCAN+rVV10 relaxation of the stack in our DFT code, 16 runs (178 atoms): 46 to 203 s each on 16 vCPUs (AMD EPYC, Intel Xeon)."]}